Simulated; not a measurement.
{"formula": "InVO(PO4)", "space_group": "P-1", "property": "effective masses", "method": {"name": "r²SCAN+U without spin–orbit coupling or phonons, as the bare bands' conductivity masses, averaged over each edge's carriers at 300 K", "program": "The DFT code and BoltzTraP2 26.3.1"}, "notes": ["A carrier's mass is the harmonic mean over directions.", "The distance to the next band is the least at one k-point, among the states within 0.1 eV of the edge.", "Spin–orbit coupling on its heavy atoms can change the masses markedly.", "The moments are held in their order, which a real crystal may have lost at 300 K. Another order, even of nearly the same energy, can halve or double a heavy mass.", "Values are capped at 50 mₑ. A heavier mass is only rough, and the interpolation's noise can make it far too light.", "These masses can depend strongly on the U, and with the same U two codes differed by a quarter in one of our tests. Real carriers in such a crystal may hop as small polarons, which are left out.", "The remaining notes are on the crystal's structure and ground state.", "In our tests on oxides, the gap in r²SCAN with a U missed measured ones by 0.5 eV on average, and was about as often too wide as too narrow.", "r²SCAN+U can choose the wrong magnetic order, or give one to a crystal that really has none."], "caution": "Some of these results are doubtful; see the notes after them.", "values": {"electron_mass_mₑ": 7.1, "electron_masses_by_direction_mₑ": {"at 16° from a": 3.4, "at 9° from b": 10, "at 13° from the normal to the ab plane": 29}, "electron_density_of_states_mass_mₑ": 5.0, "effective_density_of_conduction_states_at_300_K_per_cm3": 2.8e+20, "distance_to_the_next_conduction_band_of_its_spin_eV": 0.09, "hole_mass_mₑ": 23, "hole_masses_by_direction_mₑ": {"at 7° from a": 13, "at 12° from c": 21, "normal to the ac plane": "over 50"}, "hole_density_of_states_mass_mₑ": 18, "effective_density_of_valence_states_at_300_K_per_cm3": 1.8e+21, "distance_to_the_next_valence_band_of_its_spin_eV": 0.0}, "structure": {"cell": {"a": 5.11, "b": 6.28, "c": 6.674, "alpha": 109.38, "beta": 108.75, "gamma": 95.45}, "sites": [["In", "2i", 0.0748, 0.2922, 0.0134], ["V", "2i", 0.3414, 0.8673, 0.7445], ["P", "2i", 0.3312, 0.3117, 0.5988], ["O", "2i", 0.0801, 0.2909, 0.3849], ["O", "2i", 0.2318, 0.1649, 0.7173], ["O", "2i", 0.2697, 0.9903, 0.0394], ["O", "2i", 0.4222, 0.7696, 0.4629], ["O", "2i", 0.4384, 0.5653, 0.7745]], "relaxed_in": "r²SCAN+U (U = 1 eV on V)", "starting_structure": "a guess, made by putting other elements into another crystal's structure, and relaxing or resizing it with learned potentials"}, "ground_state": {"method": "r²SCAN+U", "program": "dft", "energy_above_hull_meV_per_atom": 0, "magnetic_order": "antiferromagnetic"}, "notes_on_the_results": {"notes": ["Holes: 13.1 mₑ at 7° from a, 20.6 at 12° from c and 240 normal to the ac plane, with a harmonic mean of 23.2. Their density-of-states mass, with all bands and valleys, is 17.5 mₑ. At the edge's own wavevector, the next band of its spin lies 0.08 eV lower. Among the states within 0.1 eV of the edge, that vertical distance falls to zero.", "The gap of these bands, 1.58 eV, is well under HSE06's, 2.95, but HSE06 can overstate the gaps of such compounds, so either may be the nearer.", "The magnetic cell is twice as large as the crystal's primitive cell. That folds the bands, so the next band can be the same one, brought from another wavevector."], "on_the_method": {"known_error": "We have no test on magnets or on bands as narrow as its electrons' and holes', whose masses depend strongly on the functional and the U, and whose real carriers often hop as small polarons."}}, "run_times": {"this_property": ["r²SCAN+U single point with band energies, 6 runs (32 atoms, 144 k-points, spin-polarised): from 51 s (bands at 1 k-point) to 1.8 min (bands at 221 k-points) on 16 vCPUs (AMD EPYC), summing to 8.4 min.", "BoltzTraP2, band interpolation and Boltzmann transport (32 atoms, 12 bands, 262 irreducible k-points): 8 s on 4 vCPUs (Intel Xeon).", "Together these used 2.3 vCPU-hours."]}}